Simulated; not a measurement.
{"formula": "LaBi3Cr4O12", "space_group": "Pm", "property": "phonon spectrum", "method": {"name": "harmonic phonons by finite displacements in r²SCAN+U", "program": "Our DFT code for the forces and phonopy 4.13 for the interpolation, with our own scripts for the force constants and sums", "known_error": "In our tests of r²SCAN, 11 of 136 crystals with a measured structure had an imaginary mode, and in 7 crystals whose lowest mode was at 20i to 73i cm⁻¹, VASP's lay within 9 cm⁻¹ of it."}, "notes": ["The force constants are from frozen waves at 8 distinct wavevectors, on a superlattice that is at least 10 Å across.", "The LO–TO splitting is from Born charges and ε∞ found by perturbation theory in our DFT code with PBEsol+U, on the crystal as relaxed in PBEsol+U, with a U of 2.8 eV on Cr, so the longitudinal modes and the highest frequency are less sure than the rest.", "The zone's boundary is listed only where a wave doubles the cell.", "The dispersion's lines are in the reciprocal axes of the conventional cell, and run from Γ up to the wave that doubles the primitive cell. A point with * is interpolated, which is least sure for the lowest branches, and can make a real mode imaginary. At ζ = 0 the longitudinal modes have their shift for that direction.", "A negative frequency is an imaginary one.", "Wavevectors q are in the reciprocal axes of the conventional cell.", "The vibrations are calculated without spin–orbit coupling, which can shift them with such heavy atoms.", "The remaining notes are on the crystal's structure and ground state.", "In our tests on oxides, the gap in r²SCAN with a U missed measured ones by 0.5 eV on average, and was about as often too wide as too narrow.", "With spin–orbit coupling a gap in r²SCAN+U is usually too narrow, so it needn't be nearer the real one than the gap without.", "r²SCAN+U can choose the wrong magnetic order, or give one to a crystal that really has none."], "caution": "Some of these results are doubtful; see the notes after them.", "structure": {"cell": {"a": 5.436, "b": 7.759, "c": 5.552, "beta": 90.21}, "sites": [["La", "1a", -0.0012, 0, -0.0051], ["Bi", "1a", 0.4836, 0, 0.5036], ["Bi", "1b", 0.496, 0.5, 0.4106], ["Bi", "1b", 0.9814, 0.5, 0.9097], ["Cr", "2c", 0.4892, 0.251, 0.9578], ["Cr", "2c", 0.991, 0.2511, 0.4571], ["O", "1a", 0.5596, 0, 0.9348], ["O", "1a", 0.9052, 0, 0.4442], ["O", "1b", 0.0765, 0.5, 0.4778], ["O", "1b", 0.4045, 0.5, 0.9861], ["O", "2c", 0.1971, 0.2137, 0.7487], ["O", "2c", 0.2852, 0.2069, 0.2511], ["O", "2c", 0.6967, 0.2925, 0.6659], ["O", "2c", 0.7868, 0.2913, 0.1631]], "relaxed_in": "r²SCAN+U (U = 1 eV on Cr)", "starting_structure": "a guess, made by putting other elements into another crystal's structure, and relaxing or resizing it with learned potentials"}, "values": {"has_imaginary_modes": true, "most_imaginary_frequency_cm-1": -19, "most_imaginary_at": "q = (1/2, 1/2, 0)", "highest_frequency_cm-1": 688, "optical_frequencies_at_gamma_cm-1": [39, 52, 65, 69, 74, 94, 100, 109, 117, 128, 151, 154, 170, 183, 193, 193, 220, 251, 251, 260, 277, 277, 288, 296, 303, 306, 327, 329, 336, 343, 348, 353, 357, 358, 364, 370, 386, 390, 390, 405, 408, 419, 448, 482, 500, 504, 514, 518, 521, 525, 528, 543, 547, 552, 638, 666, 687], "frequencies_at_zone_boundary_cm-1": {"q = (1/2, 1/2, 0)": [-19, 30, 69, 74, 81, 82, 88, 89, 90, 96, 118, 119, 128, 152, 178, 187, 188, 210, 222, 231, 250, 251, 252, 264, 272, 275, 275, 281, 310, 317, 327, 328, 334, 336, 343, 346, 355, 366, 370, 374, 389, 392, 399, 418, 486, 492, 498, 507, 527, 527, 529, 534, 537, 545, 545, 547, 660, 667, 672, 674], "q = (0, 0, 1/2)": [20, 54, 61, 70, 73, 79, 83, 87, 99, 103, 112, 119, 149, 162, 176, 194, 196, 200, 202, 209, 244, 246, 265, 273, 279, 285, 293, 295, 298, 300, 327, 334, 337, 349, 352, 357, 367, 370, 380, 381, 390, 403, 410, 418, 465, 470, 493, 501, 517, 525, 530, 530, 535, 538, 544, 548, 654, 660, 667, 675], "q = (1/2, 1/2, 1/2)": [22, 36, 52, 57, 60, 71, 74, 99, 106, 112, 119, 121, 164, 166, 189, 196, 203, 206, 212, 219, 224, 232, 238, 242, 284, 285, 286, 287, 294, 300, 300, 317, 347, 348, 358, 358, 370, 371, 376, 381, 397, 400, 413, 414, 495, 496, 498, 504, 507, 509, 517, 518, 535, 546, 547, 550, 650, 654, 662, 665], "q = (1/2, 0, 0)": [37, 60, 60, 71, 77, 81, 82, 86, 95, 103, 111, 121, 128, 158, 158, 165, 203, 211, 225, 226, 240, 243, 248, 252, 258, 261, 295, 305, 305, 310, 325, 331, 334, 351, 355, 358, 366, 370, 371, 374, 380, 393, 401, 408, 487, 489, 508, 514, 517, 522, 525, 530, 532, 539, 543, 547, 646, 659, 671, 678], "q = (1/2, 0, 1/2)": [40, 47, 53, 58, 62, 66, 67, 89, 99, 118, 126, 127, 177, 179, 181, 183, 191, 206, 228, 229, 238, 245, 246, 249, 255, 263, 268, 268, 287, 297, 333, 334, 342, 350, 359, 361, 361, 368, 373, 381, 401, 411, 413, 421, 480, 486, 496, 502, 510, 512, 521, 526, 527, 532, 546, 554, 627, 643, 665, 675], "q = (0, 1/2, 0)": [49, 51, 56, 57, 65, 74, 88, 93, 98, 109, 114, 116, 132, 145, 147, 171, 186, 189, 228, 237, 239, 241, 274, 276, 288, 292, 296, 300, 312, 314, 316, 318, 342, 344, 359, 363, 370, 371, 374, 384, 396, 397, 408, 414, 461, 464, 487, 490, 502, 504, 521, 522, 536, 543, 546, 549, 644, 648, 680, 680], "q = (0, 1/2, 1/2)": [50, 51, 60, 69, 71, 74, 79, 95, 100, 108, 116, 123, 160, 169, 180, 183, 191, 203, 206, 211, 260, 265, 268, 268, 279, 287, 287, 288, 317, 321, 323, 329, 335, 341, 345, 346, 357, 363, 376, 385, 391, 395, 399, 412, 478, 481, 484, 488, 525, 531, 532, 532, 537, 543, 543, 547, 662, 666, 673, 674]}, "dispersion_cm-1": {"(ζ, 0, 0)": {"ζ = 0": [0, 0, 0, 39, 52, 67, 73, 89, 99, 102, 117, 117, 141, 151, 170, 183, 192, 193, 203, 220, 251, 252, 260, 277, 278, 288, 303, 306, 311, 327, 331, 336, 343, 348, 353, 357, 358, 365, 370, 386, 390, 394, 409, 417, 446, 471, 484, 500, 507, 514, 520, 521, 525, 543, 546, 552, 625, 638, 667, 687], "ζ = 1/4*": [33, 46, 50, 61, 66, 73, 80, 89, 95, 104, 113, 115, 141, 141, 170, 178, 201, 205, 212, 223, 235, 239, 246, 270, 271, 284, 286, 298, 319, 325, 335, 339, 340, 345, 348, 357, 360, 366, 372, 377, 386, 395, 404, 409, 465, 485, 499, 508, 511, 517, 521, 524, 527, 541, 545, 552, 634, 650, 665, 687], "ζ = 1/2": [37, 60, 60, 71, 77, 81, 82, 86, 95, 103, 111, 121, 128, 158, 158, 165, 203, 211, 225, 226, 240, 243, 248, 252, 258, 261, 295, 305, 305, 310, 325, 331, 334, 351, 355, 358, 366, 370, 371, 374, 380, 393, 401, 408, 487, 489, 508, 514, 517, 522, 525, 530, 532, 539, 543, 547, 646, 659, 671, 678]}, "(0, ζ, 0)": {"ζ = 0": [0, 0, 0, 50, 65, 69, 74, 86, 94, 100, 109, 128, 147, 154, 166, 178, 191, 193, 204, 220, 251, 251, 260, 277, 278, 289, 296, 303, 306, 329, 336, 343, 348, 349, 354, 357, 361, 364, 370, 386, 390, 399, 405, 419, 448, 448, 482, 500, 505, 515, 518, 521, 528, 543, 547, 552, 629, 638, 666, 687], "ζ = 1/4*": [32, 35, 50, 63, 65, 70, 74, 85, 94, 101, 109, 128, 139, 147, 164, 177, 181, 192, 212, 225, 247, 256, 267, 276, 287, 288, 293, 297, 300, 320, 329, 339, 346, 349, 356, 359, 365, 367, 372, 387, 391, 399, 406, 416, 451, 462, 476, 501, 504, 509, 518, 526, 528, 543, 547, 551, 636, 644, 670, 686], "ζ = 1/2": [49, 51, 56, 57, 65, 74, 88, 93, 98, 109, 114, 116, 132, 145, 147, 171, 186, 189, 228, 237, 239, 241, 274, 276, 288, 292, 296, 300, 312, 314, 316, 318, 342, 344, 359, 363, 370, 371, 374, 384, 396, 397, 408, 414, 461, 464, 487, 490, 502, 504, 521, 522, 536, 543, 546, 549, 644, 648, 680, 680]}, "(0, 0, ζ)": {"ζ = 0": [0, 0, 0, 39, 52, 65, 69, 75, 97, 100, 117, 119, 144, 151, 170, 183, 191, 193, 200, 220, 251, 251, 261, 277, 278, 288, 296, 304, 306, 327, 332, 338, 348, 353, 357, 358, 363, 370, 380, 389, 390, 401, 409, 414, 425, 449, 482, 500, 514, 518, 521, 524, 525, 543, 546, 552, 632, 638, 667, 687], "ζ = 1/4*": [24, 46, 50, 59, 65, 67, 80, 86, 92, 101, 115, 116, 142, 152, 182, 185, 191, 203, 209, 222, 232, 234, 264, 275, 283, 287, 294, 297, 311, 313, 322, 340, 343, 350, 352, 361, 364, 366, 383, 388, 391, 403, 409, 418, 444, 453, 492, 509, 511, 520, 524, 526, 527, 542, 544, 553, 640, 647, 666, 686], "ζ = 1/2": [20, 54, 61, 70, 73, 79, 83, 87, 99, 103, 112, 119, 149, 162, 176, 194, 196, 200, 202, 209, 244, 246, 265, 273, 279, 285, 293, 295, 298, 300, 327, 334, 337, 349, 352, 357, 367, 370, 380, 381, 390, 403, 410, 418, 465, 470, 493, 501, 517, 525, 530, 530, 535, 538, 544, 548, 654, 660, 667, 675]}}, "density_of_states": {"bin_width_cm-1": 40, "percent_of_modes": [2, 9, 8, 4, 6, 7, 8, 7, 10, 9, 4, 2, 8, 10, 0, 1, 5, 1], "percent_imaginary": "<0.1"}, "mean_frequency_cm-1": null, "zero_point_energy_meV_per_atom": null, "vibrational_entropy_J_per_K_mol_atoms": null, "isochoric_heat_capacity_J_per_K_mol_atoms": null}, "ground_state": {"method": "r²SCAN+U", "program": "our DFT code", "energy_above_hull_meV_per_atom": 18, "magnetic_order": "antiferromagnetic"}, "notes_on_the_results": {"notes": ["There are imaginary modes at 1 of the 8 wavevectors that were calculated. The lowest calculated mode is 19i cm⁻¹ at q = (1/2, 1/2, 0). It has 73% of its kinetic energy on Bi and 22% on O. O moves furthest. So the crystal would probably distort at 0 K, unless zero-point motion prevents it. Heat can make such a structure stable, which harmonic phonons can't show.", "The optical frequencies at Γ are without the shift of the longitudinal modes, which takes none above the highest.", "The sums over the modes don't count as values, since they need every mode to be real. With every imaginary mode taken as a real one of the same size, the sums over the zone give a mean frequency of 320 cm⁻¹, a zero-point energy of 59.5 meV per atom, and at 298 K an entropy of 22.3 and a heat capacity of 19.9 J/(K·mol of atoms). The lowest gap in the spectrum runs from 554 to 621 cm⁻¹.", "The forces are those of its calculated antiferromagnetic order at 0 K."]}, "run_times": {"this_property": ["Our DFT code, r²SCAN+U single point, 291 runs (spin-polarised): from 10 s (20 atoms, 64 k-points) to 2.6 min (40 atoms, 32 k-points) on 16 vCPUs, summing to 5.2 h.", "Our DFT code, PBEsol+U single point (20 atoms, 36 k-points, spin-polarised): 31 s on 4 vCPUs (Intel Xeon).", "Our DFT code, PBEsol+U single point (20 atoms, 180 k-points, spin-polarised): 41 s on 16 vCPUs (Intel Xeon).", "Our DFT code, PBEsol+U relaxation (20 atoms, 36 k-points, spin-polarised, 5 steps): 33 s on 16 vCPUs (Intel Xeon).", "Our DFT code, PBEsol+U single point with band energies, 3 runs (20 atoms, 180 k-points, spin-polarised): from 27 s (bands at 98 k-points) to 82 s (bands at 154 k-points) on 16 vCPUs, summing to 3.1 min.", "Our DFT code, PBEsol+U DFPT permittivity and Born charges with their ground state (20 atoms, 72 k-points, further k-points of its own for the field's response, spin-polarised): 92 s on 16 vCPUs (AMD EPYC).", "phonopy, phonon spectrum and thermal properties from given force constants (20 atoms): 7 s on 4 vCPUs (AMD EPYC).", "phonopy, phonon density of states from given force constants (20 atoms): 3 s on 4 vCPUs (AMD EPYC).", "phonopy, phonon dispersion from given force constants (20 atoms): 2 s on 4 vCPUs (AMD EPYC).", "Together these used 84 vCPU-hours."]}}